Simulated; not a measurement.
{"formula": "Mg4As2O", "space_group": "I4/mmm", "property": "spin–orbit splittings at the band edges", "method": {"name": "r²SCAN with spin–orbit coupling", "program": "dft", "known_error": "In our tests on 11 semiconductors with no atom heavier than tellurium, r²SCAN's split-off energies were typically 5% under the measured ones (in Carrier and Wei, arXiv:cond-mat/0403409), while its gaps are usually too narrow, and its spin splittings have had only one test against measurement (Sakano et al., arXiv:1205.3005)."}, "notes": ["The bands, and so the gap, were made self-consistent with spin–orbit coupling, with no atom moved.", "The crystal has an inversion, which with time reversal keeps every level twofold, so no band's spins are split.", "Coordinates of k are in the reciprocal axes of the conventional cell.", "The remaining notes are on the crystal's structure and ground state.", "The gap in r²SCAN is typically 20 to 30% too narrow, by our tests."], "values": {"r²SCAN_gap_without_the_coupling_eV": 1.67, "r²SCAN_gap_with_the_coupling_eV": 1.64, "valence_top_at": "Γ", "conduction_bottom_at": "zone-boundary point k = (0.5, 0.5, 0)", "valence_spin_splitting_meV": 0, "valence_spin_splitting_coefficient_α_eV_Å": 0, "conduction_spin_splitting_meV": 0, "conduction_spin_splitting_coefficient_α_eV_Å": 0}, "structure": {"cell": {"a": 4.089, "c": 13.769}, "sites": [["Mg", "4c", 0, 0.5, 0], ["Mg", "4e", 0, 0, 0.168], ["As", "4e", 0, 0, 0.3602], ["O", "2a", 0, 0, 0]], "relaxed_in": "r²SCAN", "starting_structure": "a guess, made by putting other elements into another crystal's structure, and relaxing or resizing it with learned potentials"}, "ground_state": {"method": "r²SCAN", "program": "dft", "energy_above_hull_meV_per_atom": 88, "magnetic_order": "none"}, "notes_on_the_results": {"notes": ["Without the coupling, neither edge is a threefold level that lies clear of the other bands, so no split-off energy is given."]}, "run_times": {"this_property": ["r²SCAN+SOC single point with band energies (7 atoms, 72 k-points, with a search for the band edges over many further k-points): 8 s on 16 vCPUs (AMD EPYC)."]}}